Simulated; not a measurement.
{"formula": "K4Ce3PuSe8", "space_group": "R-3m", "property": "electric field gradients and quadrupole couplings", "method": {"name": "r²SCAN+rVV10", "program": "dft", "known_error": "In our tests on 74 crystals, none a known magnet or with a U, 83 quadrupole couplings lay typically 10% from the measured ones, but small ones can be far off, and in four salts with nearly degenerate d orbitals Fe's Mössbauer splittings were mostly 1.6 to 3 times too large."}, "notes": ["The gradients are for atoms at rest. Vzz is the tensor's principal value of largest size. A coupling is the size of eQVzz/h, for the isotope's tabulated quadrupole moment Q (Stone, IAEA, INDC(NDS)-0833, 2021). A site's number counts its element's sites in the structure's order.", "Spin–orbit coupling is left out, which can move the gradients at and beside Ce and Pu. In our tests it moved some heavy elements' by next to nothing, and Bi's in Bi₂Se₃ by over half.", "The remaining notes are on the crystal's structure and ground state.", "r²SCAN leaves the 4f electron of trivalent Ce at the Fermi level, which can make an insulator a metal. A partly filled 4f shell has several states in r²SCAN, and a calculation can end in one that is up to 0.1 eV per atom above the lowest.", "A partly filled 5f shell has several states in r²SCAN, and a calculation can end in one that is up to 0.1 eV per atom above the lowest, with another gap and another ranking of the magnetic orders.", "r²SCAN puts the filled 5f levels of plutonium too high and the empty ones too low, so the real gap may be much wider than r²SCAN's.", "r²SCAN+rVV10 can choose the wrong magnetic order, or give one to a crystal that really has none."], "caution": "The crystal's structure or ground state is in some doubt; see the notes after the results.", "structure": {"cell": {"a": 8.707, "c": 22.55}, "sites": [["K", "3a", 0, 0, 0], ["K", "9e", 0.5, 0, 0], ["Ce", "9d", 0.5, 0, 0.5], ["Pu", "3b", 0, 0, 0.5], ["Se", "6c", 0, 0, 0.2383], ["Se", "18h", 0.1651, 0.8349, 0.5707]], "relaxed_in": "r²SCAN+rVV10", "starting_structure": "a calculated one from the Alexandria database"}, "values": {"sites": {"K1": {"Vzz_1e21_V_per_m2": -0.99, "asymmetry": 0.02, "Vzz_axis": "along c", "isotope": "39K", "quadrupole_coupling_size_MHz": 1.44, "highest_NQR_line_MHz": 0.72}, "K2": {"Vzz_1e21_V_per_m2": -1.04, "asymmetry": 0.1, "Vzz_axis": "along c", "isotope": "39K", "quadrupole_coupling_size_MHz": 1.52, "highest_NQR_line_MHz": 0.762}, "Ce": {"Vzz_1e21_V_per_m2": null}, "Pu": {"Vzz_1e21_V_per_m2": null}, "Se1": {"Vzz_1e21_V_per_m2": 0.6, "asymmetry": 0.1}, "Se2": {"Vzz_1e21_V_per_m2": 2.01, "asymmetry": 0.39}}}, "ground_state": {"method": "r²SCAN+rVV10", "program": "dft", "energy_above_hull_meV_per_atom": 1, "magnetic_order": "antiferromagnetic", "kind_of_order_is_decided_in_this_method": false}, "notes_on_the_results": {"notes": ["In 10²¹ V/m², Vzz comes out as +3.51 (asymmetry 0.10) at Ce and +11.6 (asymmetry 0.07) at Pu. That isn't given as a value, since the f shell may be partly filled, and this calculation can't be relied on for which of its orbitals are filled.", "The gradients are those of the magnetic state, whose order, uneven filling of the orbitals or slight distortion can give a site a gradient or an asymmetry that the structure's symmetry forbids. Where it makes a site's atoms differ, the largest is given. Vzz runs from +3.39 to +3.51 at Ce and from +1.42 to +2.01 at Se2. An NQR line leaves out the hyperfine field of that order, which would split it.", "The remaining notes are on the crystal's structure and ground state.", "The ground state's moments on plutonium are the spins alone, without the orbital moments that spin–orbit coupling brings. The real moments on plutonium, and their order, may be quite different, or they may vanish.", "The ground state's band edges weren't searched for again with spin–orbit coupling, so its gap with that may be too wide."]}, "run_times": {"this_property": ["r²SCAN+rVV10 single point with electric field gradients (32 atoms, 48 k-points, spin-polarised): 9.4 min on 32 vCPUs (Intel Xeon)."]}}